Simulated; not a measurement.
{"formula": "La5GeBi2", "space_group": "Pbam", "property": "orbital make-up of the electronic states", "method": {"name": "r²SCAN+rVV10, with Löwdin's projections of the states", "program": "our DFT code", "known_error": "In our tests on 61 crystals, our DFT code and VASP agreed within 0.05 eV on a centre and 1 point on a share nine times in ten, but another choice of orbitals often changes a share by 10 to 60% of itself, and typically moves a centre by 0.1 eV, or by 0.3 for an early metal's d and 0.7 for a metal's p."}, "notes": ["Our DFT code projects the states on free atoms' orbitals, made orthogonal by Löwdin's method, and our own script averages over energy, so counts and shares are approximate.", "A shell's centre is the mean energy of the middle 80% of its filled states, over all its element's atoms, and its marks are the means around their 10% and 90% points. Its count includes its share of the bonds, so a formally empty shell has one too.", "Energies are from the Fermi level, and states are counted down to −12 eV, or −17 for La 5d, Ge 4s, Ge 4p, Bi 6s and Bi 6p. A shell may have gaps between its marks, so its centre is a mean and needn't be a level. Weight in a distant band can pull a mark far out, and the centre too.", "Densities of states are of both spins, and are converged to about 5%, except beside narrow peaks and in dips. Those at the Fermi level are averaged over about 0.1 eV, so beside a steep edge they take in its tail.", "The rest of the states lies in shells that aren't named, such as most elements' outer s, or in no orbital, as between the atoms. Most metals' empty p shells aren't projected on, so their neighbours' counts and shares take in part of that weight.", "The d shell of La is wide enough to take in part of the neighbours' states, so its weight in the filled states and at the Fermi level can be too high.", "The f shell of La is empty in the free atom, so its count is mixed in from other states, and its weight in the filled states and at the Fermi level depends much on the projection.", "These states are calculated without spin–orbit coupling, which would split Bi 6p."], "caution": "The crystal's structure or ground state is in some doubt; see the notes after the results.", "structure": {"cell": {"a": 8.614, "b": 13.128, "c": 4.677}, "sites": [["La", "2a", 0, 0, 0], ["La", "4g", 0.1363, 0.2935, 0], ["La", "4h", 0.2049, 0.5618, 0.5], ["Ge", "2c", 0, 0.5, 0], ["Bi", "4h", 0.0864, 0.8235, 0.5]], "relaxed_in": "r²SCAN+rVV10", "starting_structure": "a calculated one from the Alexandria database"}, "values": {"filled_shells": {"La 5d": {"electrons_per_atom": 2.2, "centre_eV": -1.58, "lower_mark_eV": null, "upper_mark_eV": -0.2}, "La 4f": {"electrons_per_atom": 0.1, "centre_eV": -1.42, "lower_mark_eV": -3.7, "upper_mark_eV": -0.2}, "Ge 4s": {"electrons_per_atom": 1.3, "centre_eV": -7.79, "lower_mark_eV": -7.9, "upper_mark_eV": -7.4}, "Ge 4p": {"electrons_per_atom": 2.8, "centre_eV": -1.66, "lower_mark_eV": -2.6, "upper_mark_eV": -1.1}, "Bi 6s": {"electrons_per_atom": 1.6, "centre_eV": -10.89, "lower_mark_eV": -11.1, "upper_mark_eV": -10.7}, "Bi 6p": {"electrons_per_atom": 3.6, "centre_eV": -2.48, "lower_mark_eV": -3.4, "upper_mark_eV": -1.7}}, "states_at_the_fermi_level_per_eV_per_atom": 0.91, "mean_states_per_eV_per_atom_in_ranges_from_the_fermi_level": {"−1.5 to 0 eV": 0.59, "−0.3 to 0 eV": 0.94, "0 to 0.3 eV": 0.75, "0 to 1.5 eV": 1.1}, "shares_at_the_fermi_level_percent": {"La 5d": 84, "La 4f": 6, "Ge 4p": 2, "Bi 6p": 2, "the rest": 5}, "states_at_the_fermi_level_per_eV_per_atom_of_its_element": {"La 5d": 1.22, "La 4f": 0.085, "Ge 4s": 0.029, "Ge 4p": 0.15, "Bi 6s": 0.006, "Bi 6p": 0.069}}, "ground_state": {"method": "r²SCAN+rVV10", "program": "our DFT code", "energy_above_hull_meV_per_atom": 22, "magnetic_order": "antiferromagnetic"}, "notes_on_the_results": {"notes": ["Part of La 5d lies far down, among the s bands, which pull its lower mark down to −5.2 eV, so that isn't given as a value.", "Within 1.5 eV of the Fermi level the density of states, per eV and atom and averaged over about 0.1 eV, is highest (2.30) at the upper end of that range. Within 1.5 eV of the Fermi level it is lowest (0.022) at −1.00 eV.", "The remaining notes are on the crystal's structure and ground state.", "The crystal lies 22 meV per atom above another structure of this formula, one built by analogy with a form of Ce₅GeBi₂, in space group Pnma.", "DFT often gives a metal weak moments that the real one lacks, so this one's may not be real."]}, "run_times": {"this_property": ["Our DFT code, r²SCAN+rVV10 single point with density of states, 2 runs (16 atoms, 96 k-points, 560-point k-mesh for the density of states, spin-polarised): 5.6 to 11 min each on 16 vCPUs."]}}